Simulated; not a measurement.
{"formula": "Ca6Co(CN2)2N3", "space_group": "P2_12_12", "property": "lattice thermal conductivity", "of": {"temperature_K": 300}, "method": {"name": "the phonons' Boltzmann equation with three-phonon, four-phonon and isotope scattering but none by spins, and wave-like tunnelling between branches, on forces from r²SCAN", "program": "The DFT code, and phono3py 4.13, with our own scripts for the force constants, the four-phonon rates and the isotopes' scattering", "known_error": "In our test of r²SCAN near 300 K on 44 crystals that are bonded in three dimensions, it lay typically 13% above single crystals' measured values and 50% above polycrystals', and one in ten was off by a factor of 2. None of those was a metal or a magnet, or held hydrogen. Our first tests had four-phonon rates from the quartic constants alone. With this record's method, on r²SCAN's or r²SCAN+rVV10's forces from the DFT code, 68 crystals' conductivities near 300 K lay a median of 12% above their measured values, and missed them by a factor of 1.3 on average. Most of those have no molecular ion."}, "notes": ["The crystal is taken as perfectly ordered, and any mixing of its elements on one kind of site, as in a solid solution, would usually lower the conductivity, and greatly if their masses differ widely.", "The conductivity is a mean over directions, for the perfect lattice as it is at 0 K, whether or not that survives to this temperature.", "The force constants were fitted to the forces in 36 randomly displaced supercells, with Born charges found by perturbation theory with PBEsol+U, on the crystal as relaxed in that, with a U of 3.32 eV on Co.", "The forces are those of the antiferromagnetic state that was calculated, at 0 K. Heat that the spins carry is left out, and so is their scattering of phonons. That scattering would lower the lattice's part, above all where the spins are disordered. In our test at 300 K, MnF₂, MnO and MnTe, and NiO and Fe₂O₃ with a U, came out at 0.7 to 1.4 times their measured conductivities, but Cr₂O₃ at 3.4 times.", "The strongest bonds set the cubic forces' share, which says little of a loosely held atom.", "The carriers' medians are weighted by the heat that each mode carries, and that of the free path needn't be the product of the other two. These medians follow whichever modes still carry the heat, so more scattering can raise them.", "The carriers' speed along a direction is only its part that way, and the figures that name no direction are of the mean.", "Branches are counted from the lowest at each wavevector.", "The phonons' mesh has 165 wavevectors, and a listed mode's share of the heat is that of all its equivalent wavevectors together. The modes nearest Γ also stand for the longer waves that the mesh misses, so their shares, and those of the lowest frequencies, depend on the mesh.", "Tunnelling between branches is in the conductivity, and is left out of the shares of the heat and of the medians.", "An element's sites are numbered in the order in which the structure lists them.", "The heat capacity and the diffusivity too are the vibrations' alone.", "Wavevectors q are in the reciprocal axes of the conventional cell.", "The remaining notes are on the crystal's structure and ground state.", "r²SCAN can choose the wrong magnetic order, or give one to a crystal that really has none."], "caution": "The crystal's structure or ground state is in some doubt; see the notes after the results.", "values": {"conductivity_W_per_m_K": 3.3, "conductivity_by_axis_W_per_m_K": {"a": 2.9, "b": 1.8, "c": 5.2}, "isotopically_pure_conductivity_W_per_m_K": 3.3, "conductivity_in_100_nm_grains_W_per_m_K": 2.8, "conductivity_by_axis_within_one_100_nm_grain_W_per_m_K": {"a": 2.5, "b": 1.5, "c": 4.5}, "frequency_below_which_heat_is_carried_in_100_nm_grains_cm-1": {"50%": 94, "90%": 215}, "percent_of_heat_by_the_lowest_three_branches_in_100_nm_grains": 38, "lattice_thermal_diffusivity_mm2_per_s": 1.5, "isochoric_heat_capacity_MJ_per_m3_K": 2.16, "heat_carriers": {"median_free_path_nm": null, "median_speed_km_per_s": 3.0, "median_lifetime_ps": null, "percent_of_heat_capacity_that_carries_half_the_heat": null}, "heat_carriers_along_the_best_direction": {"median_speed_km_per_s": 2.1, "median_lifetime_ps": null, "percent_of_heat_capacity_that_carries_half_the_heat": null}, "heat_carriers_along_the_worst_direction": {"median_speed_km_per_s": 2.1, "median_lifetime_ps": null, "percent_of_heat_capacity_that_carries_half_the_heat": null}, "frequency_below_which_heat_is_carried_cm-1": {"50%": 80, "90%": 197}, "percent_of_heat_by_frequency_cm-1": {"0 to 50": 20, "50 to 100": 41, "100 to 150": 21, "150 to 200": 8, "200 to 250": 4, "250 to 300": 1, "over 300": 4}, "percent_of_heat_by_branch": {"1": 14, "2": 19, "3": 12, "4": 9, "5": 7, "6": 3, "7 to 96": 37}, "modes_that_carry_the_most_heat": [{"branch": 3, "at": "q = (0, 0, 1/11)", "equivalent_wavevectors": 2, "frequency_cm-1": 54, "speed_km_per_s": 6.0, "lifetime_ps": null, "percent_of_heat": null}, {"branch": 2, "at": "q = (1/5, 1/3, 1/11)", "equivalent_wavevectors": 8, "frequency_cm-1": 51, "speed_km_per_s": 3.7, "lifetime_ps": null, "percent_of_heat": null}, {"branch": 2, "at": "q = (0, 0, 1/11)", "equivalent_wavevectors": 2, "frequency_cm-1": 31, "speed_km_per_s": 3.7, "lifetime_ps": null, "percent_of_heat": null}, {"branch": 4, "at": "q = (1/5, 0, 1/11)", "equivalent_wavevectors": 4, "frequency_cm-1": 73, "speed_km_per_s": 5.4, "lifetime_ps": null, "percent_of_heat": null}, {"branch": 2, "at": "q = (1/5, 0, 0)", "equivalent_wavevectors": 2, "frequency_cm-1": 27, "speed_km_per_s": 3.8, "lifetime_ps": null, "percent_of_heat": null}, {"branch": 2, "at": "q = (1/5, 0, 1/11)", "equivalent_wavevectors": 4, "frequency_cm-1": 43, "speed_km_per_s": 3.8, "lifetime_ps": null, "percent_of_heat": null}, {"branch": 1, "at": "q = (1/5, 0, 0)", "equivalent_wavevectors": 2, "frequency_cm-1": 26, "speed_km_per_s": 3.6, "lifetime_ps": null, "percent_of_heat": null}, {"branch": 2, "at": "q = (0, 1/3, 1/11)", "equivalent_wavevectors": 4, "frequency_cm-1": 42, "speed_km_per_s": 3.5, "lifetime_ps": null, "percent_of_heat": null}], "heat_capacity_weighted_anharmonic_linewidth_percent_of_frequency": 1.9, "cubic_forces_at_classical_thermal_displacements_percent_of_harmonic": 18, "four_phonon_percent_of_heat_carrying_phonons_scattering": 6, "tunnelling_percent_of_conductivity": 14}, "structure": {"cell": {"a": 9.373, "b": 13.94, "c": 3.589}, "sites": [["Ca", "4c", 0.0643, 0.3898, 0.4115], ["Ca", "4c", 0.1018, 0.8379, 0.0421], ["Ca", "4c", 0.2389, 0.5513, 0.9114], ["Co", "2a", 0, 0, 0.5593], ["C", "4c", 0.2112, 0.2175, 0.7186], ["N", "2b", 0, 0.5, 0.9116], ["N", "4c", 0.1136, 0.2571, 0.8879], ["N", "4c", 0.1725, 0.9408, 0.562], ["N", "4c", 0.1817, 0.6822, 0.4247]], "relaxed_in": "r²SCAN", "starting_structure": "a guess, made by putting other elements into another crystal's structure, and relaxing or resizing it with learned potentials"}, "ground_state": {"method": "r²SCAN", "program": "dft", "energy_above_hull_meV_per_atom": 0, "magnetic_order": "antiferromagnetic"}, "notes_on_the_results": {"notes": ["The isotopes' scattering is by Tamura's formula, with each atom's density of modes from our own sum over 10,416 wavevectors, in place of phono3py's widths.", "The four-phonon rates are our own sum of the golden rule. Beside the quartic constants, their amplitude has the cubic ones in second order, which cancel much of the quartic term where stiff bonds swing.", "Resonances, which the three-phonon rates already count, are subtracted from the four-phonon ones, and a rate that then falls below zero is set to zero.", "The conductivity along b may not be converged, since the mesh of phonons has no more wavevectors along b than the coarser one that checks it.", "In a piezoelectric crystal single modes' lifetimes are sensitive to the dynamical quadrupoles, which are left out. So the listed modes have no lifetimes or shares of the heat, and only the speed is given for the carriers.", "The conductivity would be 6% higher without four-phonon scattering, and 3% lower in the relaxation-time approximation.", "Our own correction for the longest sound waves, which phono3py's mesh samples poorly, gives 10% of the conductivity.", "The grains' walls are taken to scatter every phonon. The conductivity in grains includes 0.47 W/(m K) of tunnelling, which was calculated again with the walls' scattering added to the modes' widths. The values by axis within one grain include tunnelling.", "Tunnelling isn't calculated again for the mean values without four-phonon scattering and with one isotope of each element, but is held at 0.47 W/(m K).", "By the fitted force constants, the lowest optical mode at Γ is 36 cm⁻¹, moving the atoms mostly along c, with 62% of its kinetic energy on Ca (34% on Ca2 and 16% on Ca3), 18% on N and 18% on Co; and the lowest mode of the waves that double the cell, at q = (0, 1/2, 0), is 22 cm⁻¹, moving the atoms mostly along c, with 58% of its kinetic energy on Ca (25% on Ca2 and 17% on Ca3), 22% on N and 15% on Co. Under 40 cm⁻¹ the fit can be off by tens of cm⁻¹, and can hide a weak instability. A mode can be low because its atoms are heavy, so these shares needn't show which atom is held most loosely.", "A separate calculation of its harmonic spectrum, by frozen waves, found no imaginary mode at its own wavevectors.", "The remaining notes are on the crystal's structure and ground state.", "Without a U, the gap in r²SCAN of a compound with moments on an open d shell can be several times too narrow."]}, "run_times": {"this_property": ["Drawing of randomly displaced supercells: 7 s on 4 vCPUs (Intel Xeon).", "r²SCAN single point, 40 runs (spin-polarised): from 70 s (256 atoms, 1 k-point) to 32 min (320 atoms, 2×2×2 k-mesh) on 16 vCPUs, summing to 4.0 h.", "PBEsol+U single point, 3 runs (64 atoms, spin-polarised): from 20 s (12 k-points) to 85 s (48 k-points) on 16 vCPUs (AMD EPYC), summing to 2.1 min.", "PBEsol+U search for the lowest filling of the orbitals (64 atoms, 4 k-points, spin-polarised, light settings): 1.7 min on 16 vCPUs (AMD EPYC).", "PBEsol+U relaxation (64 atoms, 12 k-points, spin-polarised, 8 steps): 70 s on 16 vCPUs (AMD EPYC).", "PBEsol+U single point with band energies, 2 runs (64 atoms, 48 k-points, spin-polarised): 56 s (bands at 5 k-points) and 2.5 min (bands at 50 k-points) on 16 vCPUs (AMD EPYC).", "PBEsol+U DFPT permittivity and Born charges with their ground state (64 atoms, 16 k-points, 256-point k-mesh for the field's response in a reduced basis, spin-polarised): 16 min on 32 vCPUs (AMD EPYC).", "phono3py and our own script, phonon Boltzmann transport with three-phonon scattering and randomly sampled four-phonon processes, after a fit of force constants to given forces (32 atoms, 165 three-phonon q-points): 37 min on 16 vCPUs (Intel Xeon).", "Together these used 85 vCPU-hours."]}}